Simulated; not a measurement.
{"formula": "ZrAg", "space_group": "P4/nmm", "property": "electric field gradients and quadrupole couplings", "method": {"name": "r²SCAN", "program": "dft", "known_error": "In our tests on 74 crystals, 83 quadrupole couplings of various elements lay typically 10% from the measured ones, and within 25% four times in five, though small ones can be far off."}, "notes": ["The gradients are for atoms at rest. Vzz is the tensor's principal value of largest size. A coupling is the size of eQVzz/h, for the isotope's tabulated quadrupole moment Q (Stone, IAEA, INDC(NDS)-0833, 2021).", "The remaining notes are on the crystal's structure and ground state.", "A crystal with this formula and space group has been made, but this one began from another, predicted structure, and needn't have the same arrangement of atoms."], "caution": "Some of these results are doubtful; see the notes after them.", "structure": {"origin_choice": 2, "cell": {"a": 3.15, "c": 8.185}, "sites": [["Zr", "2c", 0.25, 0.25, 0.1326], ["Ag", "2c", 0.25, 0.25, 0.6105]], "relaxed_in": "r²SCAN", "starting_structure": "a calculated one from the Alexandria database"}, "values": {"sites": {"Zr": {"Vzz_1e21_V_per_m2": -1.51, "asymmetry": 0.0, "Vzz_axis": "along c", "isotope": "91Zr", "quadrupole_coupling_size_MHz": 6.44, "highest_NQR_line_MHz": 1.93}, "Ag": {"Vzz_1e21_V_per_m2": -3.2, "asymmetry": 0.0}}}, "ground_state": {"method": "r²SCAN", "program": "dft", "energy_above_hull_meV_per_atom": 44, "magnetic_order": "none"}, "notes_on_the_results": {"notes": ["At Ag, a coarser mesh of k-points may change the gradient by up to a quarter, or by 0.04 × 10²¹ V/m² where it is small.", "The remaining notes are on the crystal's structure and ground state.", "Started from a learned potential's guess instead, DFT relaxes the crystal into another form, with space group P4/nmm and 20.00 Å³ per atom, which is 44 meV per atom lower.", "The crystal lies 44 meV per atom above another structure of this formula, a measured one (COD 1509569) in space group P4/nmm too, with much the same sites but 2% smaller in volume."]}, "run_times": {"this_property": ["r²SCAN single point with electric field gradients (4 atoms, 12,168 k-points): 12 s on 16 vCPUs (AMD EPYC).", "r²SCAN single point with electric field gradients (4 atoms, 4,536 k-points): 16 s on 4 vCPUs (AMD EPYC).", "Together these used 4.3 vCPU-minutes."]}}